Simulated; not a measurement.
{"film": "amorphous In–Zn oxide (In:Zn = 1:5)", "defect": "an oxygen vacancy", "method": "Plane-wave PAW DFT in VASP 6.6.1, with the potentials In_d, Ga_d_GW, Zn, O and H, at 450 eV, in a periodic amorphous cell of about 72 metal atoms, made self-consistent at the one k-point (¼, ¼, ¼). Each run begins with a rough one in PBEsol, which in a charged cell gives a BRMIX warning, as it starts from neutral atoms. Every run is a single point at a structure that r²SCAN relaxed in our DFT code, in a cell that a learned potential had quenched. A defect's structure is a minimum from a search about one site. It needn't be the lowest there, nor its charge the stable one. The cell has one defect for about 100 O, and a uniform background cancels any charge. Its O are matched to the perfect film's by the least movement, which also names any vacant site, and a distance from the defect is from the nearest of that site and its H. r²SCAN and LAK are meta-GGAs, and HSE06 is a screened hybrid. A quadrupole coupling, as NMR sees it, is C_Q = eQV_zz/h, where V_zz is the largest principal value in size of the electric field gradient at the nucleus, with the atoms at rest and no spin. η is that tensor's asymmetry, from 0 to 1, and near 1 the sign of C_Q means little. Q is 2.85783 for ²H, −25.58 for ¹⁷O, 772 for ¹¹⁵In, 107 for ⁷¹Ga and 122 for ⁶⁷Zn, in mb (Pyykkö, Mol. Phys. 116, 1328, 2018), the last good to 8%. The cores are frozen, so their polarisation is left out. The atoms described are any H, any hydroxyl's O, the nearest metal to any H on metal and, where electrons are trapped, the nearby metal or pair of metals whose spheres gain most s electrons in r²SCAN. Beside an H, those must also match the metals that hold the electrons in our DFT code. If that leaves no O or no metal, the most changed one is added, which is that within 4 Å whose 1s level the defect moves most, up or down. In, Ga and Zn count as bonded to O within 2.65, 2.35 and 2.5 Å, and to H within 2.45, 2.2 and 2.25, and H to O within 1.3.", "film's_making": "The film is modelled by 6 cubic, periodic and stoichiometric cells of 150 atoms, with no surface and no hydrogen of their own. A learned potential cooled each from a melt, at 30 K/ps from 1,900 to 700 K, at no pressure. Most compositions were cooled more slowly, but those like this one then tend to crystallise. 2 more of this film's cells were dropped for beginning to crystallise. r²SCAN relaxed the cells to zero pressure, though a cube keeps a shear stress of about 1 GPa, and aged them: it put a vacancy (neutral, and +2) or a proton at each O, or a hydride beside each metal atom, relaxed, undid that and relaxed again, and kept any form that was over 0.04 eV lower with no O–O or metal–metal bond. A wider search can still find lower ones. A sputtered or ALD film isn't made so, and its structure may differ.", "known_errors": "Against PySCF's r²SCAN with all electrons in 11 small molecules, the gradients at In, Ga and Zn were on average 10 to 12% too small with the usual potentials, and 2 to 4% with semicore ones, which free the next s and p shells. With either they were about 4% too small at O, and 3% too large at H. In four cells of amorphous InGaZnO₄, semicore potentials raised In's by 10%, Ga's by 9% and Zn's by 4%. No value here is corrected for that. In five defects' cells with the usual potentials, a cutoff of 600 eV or four k-points moved an element's in r²SCAN by under 1% on average. No larger cell was tried, and no second code has repeated a film.", "lab_check": "Against seven measured couplings of Zn, Ga and O in crystalline oxides and hydroxides, r²SCAN's median miss was 20%, which misses our bar of 15%, LAK's 20% and HSE06's 18%. r²SCAN's were 20 to 26% too small at three Ga, 43% at the one Zn, and up to 17% too large at three O. With semicore potentials, which we tried afterwards, its median miss was 18%. We found none at In or H, or in a film.", "series": "Quadrupole couplings: oxygen vacancies in amorphous In–Zn oxide (In:Zn = 1:5)", "cell": {"name": "cell 1, site 141", "atoms_with_no_defect": "In12 Zn60 O78", "side_Å": 12.31, "film's_density_g/cm³": 5.92}, "charge": "0", "metals_about_the_vacant_site_in_the_perfect_film": "In3", "atoms_within_4_Å_of_the_defect_or_described_below,_by_their_numbers_in_this_cell,_xyz_in_Å": "the vacant site: 0.00 0.00 0.00; In 10: 0.04 1.68 0.54; In 2: -1.50 -0.85 0.87; In 7: 2.06 -0.68 0.85; O 72: 1.19 1.29 2.36; O 77: 2.88 1.12 0.09; O 140: -0.63 -1.02 2.88; O 102: 1.17 2.75 -0.92; Zn 19: -0.64 0.12 -3.08; O 112: 2.40 -1.87 -0.85; Zn 21: 2.28 1.33 -1.80; O 110: -2.91 0.93 0.98; O 91: 1.37 0.09 -2.97; O 123: 1.46 -2.52 1.58; Zn 25: -2.93 1.40 -0.95; O 115: -3.09 -1.35 -0.61; O 132: -0.67 -1.88 -2.82; O 127: -0.91 3.31 1.41; O 96: -2.13 1.26 -2.83; In 6: 1.58 -2.15 -2.72; Zn 18: 0.07 0.50 3.79; O 133: -2.24 -2.75 1.71", "nuclei": [{"nucleus": "¹⁷O of atom 123", "is": "the most changed O within 4 Å", "neighbours_(and_how_many_O_each_metal_has)": "Zn at 1.88 Å (4 O), Zn at 1.93 Å (4 O), In at 2.07 Å (5 O)", "from_the_defect_Å": 3.32, "in_the_perfect_film": "Zn at 1.88 Å (4 O), Zn at 1.92 Å (4 O), In at 2.09 Å (5 O)", "moved_from_there_Å": 0.12, "in_the_perfect_film_in_r²SCAN": {"C_Q_MHz": 3.78, "η": 0.45}, "C_Q_MHz": {"r²SCAN": 4.18, "LAK": 3.78, "HSE06": 4.43}, "η": {"r²SCAN": 0.55, "LAK": 0.62, "HSE06": 0.54}}, {"nucleus": "¹¹⁵In of atom 10", "is": "a metal with a share of the trapped electrons", "neighbours": "O at 2.08, 2.13 and 2.18 Å; nearest metal In at 2.98 Å", "from_the_defect_Å": 1.76, "in_the_perfect_film": "O at 2.04, 2.09, 2.09, 2.10 and 2.60 Å; nearest metal Zn at 2.92 Å", "moved_from_there_Å": 0.41, "s_electrons_gained_in_r²SCAN": 0.1, "in_the_perfect_film_in_r²SCAN": {"C_Q_MHz": 284, "η": 0.31}, "C_Q_MHz": {"r²SCAN": -214, "LAK": -227, "HSE06": -230}, "η": {"r²SCAN": 0.88, "LAK": 0.82, "HSE06": 0.87}}, {"nucleus": "¹¹⁵In of atom 2", "is": "a metal with a share of the trapped electrons", "neighbours": "O at 2.19, 2.20, 2.23 and 2.28 Å; nearest metal Zn at 2.91 Å", "from_the_defect_Å": 1.93, "in_the_perfect_film": "O at 2.08, 2.16, 2.17, 2.20 and 2.22 Å; nearest metal Zn at 2.84 Å", "moved_from_there_Å": 0.15, "s_electrons_gained_in_r²SCAN": 0.07, "in_the_perfect_film_in_r²SCAN": {"C_Q_MHz": 288, "η": 0.33}, "C_Q_MHz": {"r²SCAN": 295, "LAK": 290, "HSE06": 314}, "η": {"r²SCAN": 0.15, "LAK": 0.21, "HSE06": 0.16}}], "other_atoms_within_4_Å": {"columns": "the atom (and its neighbours), its distance from the defect in Å, C_Q in MHz in the perfect film in r²SCAN, the same here in r²SCAN, LAK and HSE06, and η here in r²SCAN", "rows": ["In 7 (5 O) 2.33 -165 288 -282 -308 0.98", "O 72 (In2Zn3, was InZn3) 2.94 -2.34 2.16 2.07 2.27 0.29", "O 77 (InZn3, was In2Zn3) 3.09 -2.86 3.93 3.77 4.03 0.86", "O 140 (InZn3) 3.12 2.49 2.51 2.36 2.64 0.96", "O 102 (InZn3) 3.12 -1.95 -2.54 -2.40 -2.70 0.25", "Zn 19 (4 O) 3.15 -25.0 -25.0 -25.4 -26.4 0.43", "O 112 (In2Zn2) 3.16 -2.31 -2.63 -2.44 -2.89 0.62", "Zn 21 (4 O) 3.19 -19.2 -18.6 -19.0 -19.4 0.97", "O 110 (InZn3) 3.20 1.94 1.92 1.83 2.02 0.41", "O 91 (InZn3) 3.28 -0.78 0.67 0.63 0.67 0.79", "Zn 25 (4 O) 3.38 25.3 25.7 26.4 26.1 0.36", "O 115 (In2Zn2) 3.42 3.40 3.53 3.37 3.69 0.27", "O 132 (In2Zn2) 3.46 -2.80 -2.59 -2.39 -2.84 0.44", "O 127 (InZn3) 3.71 -2.72 -2.75 -2.57 -2.94 0.07", "O 96 (InZn3) 3.76 -2.45 -2.35 -2.30 -2.44 0.29", "In 6 (6 O) 3.82 -188 -169 -167 -177 0.10", "Zn 18 (4 O) 3.82 23.9 23.8 24.3 24.4 0.86", "O 133 (InZn3) 3.94 -2.92 -2.72 -2.67 -2.82 0.75"]}, "run_times": ["r²SCAN ground state, with core levels and field gradients, in VASP, 2 runs (149 to 150 atoms): 479 to 533 s each on 16 vCPUs (AMD EPYC).", "LAK ground state, with core levels and field gradients, in VASP (149 atoms): 489 s on 16 vCPUs (Intel Xeon).", "HSE06 ground state, with core levels and field gradients, in VASP (149 atoms): 1,940 s on 16 vCPUs (AMD EPYC)."]}